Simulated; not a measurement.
{"formula": "CsLiMoO4", "space_group": "F-43m", "property": "band gap under pressure", "method": {"name": "r²SCAN, from cells of slightly less and more volume with the shape and atoms relaxed, at 0 K", "program": "dft", "known_error": "In our tests of r²SCAN on nine mostly stiff crystals without moments, the gap's dE/d ln V was on average 1.0 eV from the measured one and its dE/dP 7 meV per GPa, though a soft crystal's error per GPa can be many times that."}, "notes": ["The remaining notes are on the crystal's structure and ground state.", "A real form can lie above another if it is made at high pressure or temperature. DFT can also misrank two forms, as r²SCAN puts rutile above anatase, and hcp Co above bcc.", "In a wide-gap oxide of Ti, V, Nb, Ta, Mo or W, the gap in r²SCAN is typically 0 to 15% below the measured edge of absorption, by our tests."], "caution": "Some of these results are doubtful; see the notes after them.", "values": {"gap_slope_with_pressure_meV_per_GPa": 20.4, "gap_slope_with_log_volume_eV": -0.75, "least_direct_gap_slope_with_log_volume_eV": -0.75, "hydrostatic_bulk_modulus_GPa": 36.6}, "structure": {"cell": {"a": 8.415}, "sites": [["Cs", "4a", 0, 0, 0], ["Li", "4c", 0.25, 0.25, 0.25], ["Mo", "4b", 0.5, 0.5, 0.5], ["O", "16e", 0.379, 0.379, 0.379]], "relaxed_in": "r²SCAN", "starting_structure": "a calculated one from the Materials Project"}, "ground_state": {"method": "r²SCAN", "program": "dft", "energy_above_hull_meV_per_atom": 7, "band_gap_eV": 4.91, "magnetic_order": "none"}, "notes_on_the_results": {"notes": ["With 2% less and more volume (steps of 0.02 in ln V), and the shape and atoms relaxed, the pressure changes by +0.77 and −0.69 GPa, which is a bulk modulus of 36.6 GPa.", "The r²SCAN gap changes by +15 meV when squeezed and by −15 meV when stretched, so dE/d ln V is −0.75 eV and dE/dP is 20.4 meV per GPa.", "The least direct gap changes by +16 meV when squeezed and by −15 meV when stretched, so its dE/d ln V is −0.75 eV and its dE/dP is 20.6 meV per GPa.", "A slope of under 1 eV in the volume is within the method's error, so even its sign is unsure.", "The remaining notes are on the crystal's structure and ground state.", "The crystal lies 7 meV per atom above another structure of this formula, one from OQMD in space group Cc."]}, "run_times": {"this_property": ["r²SCAN relaxation in a fixed cell, 3 runs (7 atoms, 7×7×7 k-mesh): from 10 s (2 steps) to 14 s (3 steps) on 4 vCPUs (AMD EPYC), summing to 37 s.", "r²SCAN single point with band energies, 3 runs (7 atoms, 4×4×4 k-mesh, bands at 24 k-points): 7 s each on 4 vCPUs (AMD EPYC), summing to 21 s.", "Together these used 3.9 vCPU-minutes."]}}